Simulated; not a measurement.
{"material": "Ag(001) on AlF₃(01−12) (rhombohedral trifluoride structure)", "family": "metal films on oxides and halides", "design": {"metal": "Ag(001)", "substrate": "AlF3(01-12)"}, "interface": "Ag(001) on AlF₃(01−12) (rhombohedral trifluoride structure)", "metal_structure": "fcc", "model": "A clean film on a clean face, at 0 K. It is strained to a common cell with at least six of its atoms to a layer, and never to a smaller one or a multiple of that, even where the two lattices match, so it usually meets the face at many different sites. The work of adhesion is the work to part them, or twice the metal's surface energy if that is less. The contact angle follows from it by the Young–Dupré equation.", "method": "r²SCAN+rVV10 with PAW at 450 eV, in the DFT code. The learned potential PET-MAD searched for the face's reconstruction and the film's placing, and DFT relaxed the lowest that it found, with the ceramic's lower half held and the film's outer layers rigid. There is no dipole correction. Each material's crystal and surface energy, and an insulator's band edges, were calculated once beforehand, and aren't among this design's timed runs.", "check_against_measurements": {"summary": "The work of adhesion was compared with published wetting, mostly read at second hand (Harding 1970, Ogino 1973, Li 1992, Gladkikh 2015, and others). Nearly all is of liquid drops, whose works were divided by 0.78, the median ratio of the liquids' measured tensions to the calculated surface energies. On 46 pairs, changes were 0.73 J/m² off, against 0.84 for predicting none, but changes of substrate alone were no better than predicting none, and Fe, Co and Ni on silica came out about 1 J/m² too low. So the least change is supported only for a change of metal. A single contact angle, fitted to all pairs, does better, at 0.60. Pairs that reacted in the laboratory were left out, though some are allowed here, such as Ti on MgO. The angle was not scored, and the height and the barrier are unchecked. Three pairs that were found later, on Y₂O₃ and BaTiO₃, were missed by 0.4 to 0.6 J/m², and leave those figures nearly as they are. Only 16 of the listed crystals were compared, so the rest are unchecked, as are films of Sb, Bi and compounds.", "properties": {"work of adhesion": {"bar": "missed, with an error in a change of 0.73 J/m² where at most 0.45 was allowed, and 73% of signs right where 80% were needed", "least_change_taken_as_resolved": "0.8 J/m²"}}, "failed": {"a work of adhesion's change between two substrates": "an error in a change of 0.68 J/m², against a bar of 0.45 and 0.60 for predicting no change"}}, "known_limit": "The work to part is the strained film's, while the metal's surface energy is the unstrained one. The contact angle, the cap on the work of adhesion and any interface energy therefore mix the two, and may be biased where the strain changes the film's area by over 5%, as it does in this cell. The size of that bias wasn't calculated.", "warnings": ["This face is polar, so half of its outermost plane was moved to the slab's other side. A real one may be compensated otherwise."], "caution": "Some of these results are doubtful; see the notes after them.", "work_of_adhesion_J_per_m2": 0.36, "work_to_part_J_per_m2": 0.36, "work_to_part_before_sides_relax_J_per_m2": 0.42, "work_to_part_by_PET_MAD_J_per_m2": 0.36, "given_back_as_sides_relax_J_per_m2": {"film": 0.01, "ceramic": 0.04}, "contact_angle_degrees": 136, "metal_surface_energy_J_per_m2": 1.29, "ceramic_surface_energy_mean_of_both_faces_J_per_m2": 1.2, "first_layer_above_highest_ceramic_atom_angstrom": 2.12, "first_layer_to_nearest_ceramic_atom": {"Ag–F": {"least_angstrom": 2.45, "mean_angstrom": 2.9, "film_atoms": 16, "film_atoms_near_the_least": 8, "near_means_within_angstrom": 0.35}, "Ag–Al": {"least_angstrom": 3.62, "mean_angstrom": 4.09, "film_atoms": 16, "film_atoms_near_the_least": 5, "near_means_within_angstrom": 0.35}}, "in_the_top_angstrom_of_a_cell_of_the_bare_face": "1 F", "area_angstrom2": 120.1, "film_principal_strains": [-0.0296, -0.0686], "angle_as_laid_between_film_shortest_in_plane_bond_and_face_shortest_repeat_degrees": 27.5, "k_mesh": [3, 3, 1], "electron_barrier_with_HSE06_edges_eV": 1.97, "ceramic_HSE06_gap_on_its_mesh_eV": 10.71, "barrier_range_over_the_middle_atoms_eV": 1.22, "barrier_definition": "The bulk's HSE06 conduction edge, lined up on the electrostatic potential at the slab's middle atoms, less the slab's r²SCAN+rVV10 Fermi level. The range is the span of those atoms' line-ups. That span is between single sites of a thin, relaxed slab, and isn't the mean's error. In 173 test designs the innermost atoms alone moved the mean by at most about 0.25 eV.", "bulk_HSE06_and_r2SCAN_edges_seconds_on_16_CPUs": 45, "crystals": ["AlF₃ is indexed in R-3c, with a = 4.802 Å, c = 12.491 Å, as DFT relaxed it. It started from the Crystallography Open Database's entry 1000467, which PET-MAD relaxed first."], "structure_relaxed_by_PET_MAD": {"cell_angstrom": [[-9.603, 5.002, 0.0], [-4.802, -10.004, 0.0], [0.0, 0.0, 30.437]], "elements": ["F", "F", "F", "F", "F", "F", "F", "F", "F", "F", "F", "F", "F", "F", "F", "Al", "Al", "Al", "Al", "Al", "Al", "Al", "Al", "Al", "Al", "F", "F", "F", "F", "F", "F", "F", "F", "F", "F", "F", "F", "F", "F", "F", "F", "F", "F", "F", "F", "F", "F", "F", "F", "F", "F", "F", "F", "F", "F", "Al", "Al", "Al", "Al", "Al", "Al", "Al", "Al", "Al", "Al", "F", "F", "F", "F", "F", "F", "F", "F", "F", "F", "F", "F", "F", "F", "F", "F", "F", "F", "F", "F", "F", "F", "F", "F", "F", "F", "F", "F", "F", "F", "Al", "Al", "Al", "Al", "Al", "Al", "Al", "Al", "Al", "Al", "F", "F", "F", "F", "F", "F", "F", "F", "F", "F", "F", "F", "F", "F", "F", "Ag", "Ag", "Ag", "Ag", "Ag", "Ag", "Ag", "Ag", "Ag", "Ag", "Ag", "Ag", "Ag", "Ag", "Ag", "Ag", "Ag", "Ag", "Ag", "Ag", "Ag", "Ag", "Ag", "Ag", "Ag", "Ag", "Ag", "Ag", "Ag", "Ag", "Ag", "Ag", "Ag", "Ag", "Ag", "Ag", "Ag", "Ag", "Ag", "Ag", "Ag", "Ag", "Ag", "Ag", "Ag", "Ag", "Ag", "Ag", "Ag", "Ag", "Ag", "Ag", "Ag", "Ag", "Ag", "Ag", "Ag", "Ag", "Ag", "Ag", "Ag", "Ag", "Ag", "Ag"], "positions_angstrom": [[-6.719, -2.803, 5.5], [-6.719, 2.199, 5.5], [-1.917, -2.803, 5.5], [-6.719, -7.805, 5.5], [-11.52, -2.803, 5.5], [-8.314, -4.374, 6.813], [-8.314, 0.629, 6.813], [-3.512, -4.374, 6.813], [-3.512, 0.629, 6.813], [-13.115, -4.374, 6.813], [-8.71, -1.829, 6.856], [-8.71, 3.173, 6.856], [-3.908, -1.829, 6.856], [-8.71, -6.832, 6.856], [-3.908, -6.832, 6.856], [-9.601, -0.418, 7.382], [-9.601, 4.584, 7.382], [-4.8, -0.418, 7.382], [-9.601, -5.421, 7.382], [-4.8, -5.421, 7.382], [-7.235, -2.903, 7.082], [-7.235, 2.1, 7.082], [-2.433, -2.903, 7.082], [-7.235, -7.905, 7.082], [-12.036, -2.903, 7.082], [-6.246, -1.407, 7.564], [-11.048, -6.409, 7.564], [-1.445, -1.407, 7.564], [-6.246, -6.409, 7.564], [-11.048, -1.407, 7.564], [-5.834, -4.012, 7.54], [-5.834, 0.99, 7.54], [-10.636, 0.99, 7.54], [-5.834, -9.014, 7.54], [-10.636, -4.012, 7.54], [-7.662, -2.998, 8.924], [-7.662, 2.004, 8.924], [-2.861, -2.998, 8.924], [-7.662, -8.0, 8.924], [-12.464, -2.998, 8.924], [-9.056, -0.488, 9.027], [-9.056, 4.514, 9.027], [-4.255, -0.488, 9.027], [-9.056, -5.491, 9.027], [-4.255, -5.491, 9.027], [-5.759, -2.074, 10.357], [-5.759, 2.928, 10.357], [-10.56, 2.928, 10.357], [-5.759, -7.076, 10.357], [-10.56, -2.074, 10.357], [-6.245, -4.575, 10.357], [-6.245, 0.427, 10.357], [-11.046, 0.427, 10.357], [-1.443, 0.427, 10.357], [-11.046, -4.575, 10.357], [-7.202, -3.091, 10.707], [-7.202, 1.911, 10.707], [-2.401, -3.091, 10.707], [-7.202, -8.093, 10.707], [-12.004, -3.091, 10.707], [-9.603, -0.59, 10.707], [-9.603, 4.412, 10.707], [-4.802, -0.59, 10.707], [-9.603, -5.592, 10.707], [-4.802, -5.592, 10.707], [-8.166, -1.628, 11.12], [-8.167, 3.374, 11.119], [-3.365, -1.627, 11.121], [-8.167, -6.63, 11.121], [-3.364, -6.628, 11.118], [-8.63, -4.117, 11.119], [-8.629, 0.885, 11.121], [-3.828, -4.116, 11.121], [-3.829, 0.885, 11.12], [-13.432, -4.116, 11.119], [-5.289, -0.69, 12.522], [-10.072, -5.691, 12.534], [-0.477, -0.685, 12.532], [-5.283, -5.69, 12.523], [-10.08, -0.689, 12.53], [-6.626, -3.197, 12.414], [-6.623, 1.81, 12.413], [-1.814, -3.194, 12.409], [-6.622, -8.195, 12.414], [-11.424, -3.199, 12.412], [-8.216, -4.696, 13.949], [-8.219, 0.305, 13.928], [-3.414, -4.7, 13.916], [-3.416, 0.303, 13.897], [-13.024, -4.695, 13.936], [-8.646, -2.294, 13.911], [-8.649, 2.705, 13.905], [-3.848, -2.3, 13.889], [-8.648, -7.3, 13.931], [-3.849, -7.299, 13.886], [-9.642, -0.789, 14.316], [-9.644, 4.21, 14.316], [-4.838, -0.788, 14.296], [-9.646, -5.789, 14.322], [-4.838, -5.792, 14.303], [-7.182, -3.275, 14.043], [-7.186, 1.725, 14.038], [-2.384, -3.277, 14.03], [-7.184, -8.282, 14.04], [-11.99, -3.274, 14.036], [-6.306, -1.859, 14.619], [-6.313, 3.141, 14.62], [-1.512, -1.863, 14.618], [-6.306, -6.863, 14.615], [-11.114, -1.859, 14.618], [-5.89, -4.313, 14.658], [-5.897, 0.687, 14.658], [-10.702, 0.687, 14.663], [-5.906, -9.321, 14.672], [-10.705, -4.312, 14.664], [-9.136, -0.883, 15.948], [-9.138, 4.105, 15.944], [-4.312, -0.889, 15.917], [-9.158, -5.879, 15.959], [-4.321, -5.908, 15.927], [-10.188, -5.125, 18.23], [-8.952, -2.641, 18.226], [-7.744, -0.125, 18.222], [-11.354, -7.648, 18.248], [-7.175, -5.223, 18.258], [-6.017, -2.72, 18.288], [-4.796, -0.211, 18.257], [-8.35, -7.738, 18.273], [-5.32, -7.519, 18.267], [-4.135, -4.987, 18.265], [-2.891, -2.516, 18.297], [-6.53, -10.003, 18.257], [-11.985, -2.801, 18.34], [-10.836, -0.281, 18.332], [-9.609, 2.208, 18.327], [-13.198, -5.286, 18.308], [-11.639, -4.61, 20.615], [-10.433, -2.099, 20.62], [-9.246, 0.407, 20.616], [-8.047, 2.905, 20.619], [-9.706, -6.726, 20.547], [-8.507, -4.228, 20.54], [-7.323, -1.713, 20.558], [-6.102, 0.769, 20.544], [-6.862, -7.039, 20.606], [-5.662, -4.539, 20.599], [-4.477, -2.033, 20.606], [-3.271, 0.46, 20.598], [-4.828, -9.075, 20.58], [-3.633, -6.567, 20.589], [-2.442, -4.072, 20.593], [-1.237, -1.564, 20.59], [-10.043, -4.307, 22.899], [-8.842, -1.806, 22.899], [-7.642, 0.695, 22.899], [-11.243, -6.808, 22.899], [-7.642, -5.558, 22.899], [-6.442, -3.057, 22.899], [-5.241, -0.556, 22.899], [-8.842, -8.059, 22.899], [-5.241, -6.808, 22.899], [-4.041, -4.307, 22.899], [-2.84, -1.806, 22.899], [-6.442, -9.309, 22.899], [-12.444, -3.057, 22.899], [-11.243, -0.556, 22.899], [-10.043, 1.946, 22.899], [-13.644, -5.558, 22.899], [-11.843, -4.932, 24.937], [-10.643, -2.431, 24.937], [-9.443, 0.07, 24.937], [-8.242, 2.571, 24.937], [-9.443, -6.183, 24.937], [-8.242, -3.682, 24.937], [-7.042, -1.181, 24.937], [-5.842, 1.32, 24.937], [-7.042, -7.434, 24.937], [-5.842, -4.932, 24.937], [-4.641, -2.431, 24.937], [-3.441, 0.07, 24.937], [-4.641, -8.684, 24.937], [-3.441, -6.183, 24.937], [-2.24, -3.682, 24.937], [-1.04, -1.181, 24.937]]}, "structure_relaxed_by_DFT": {"cell_angstrom": [[-9.603, 5.002, 0.0], [-4.802, -10.004, 0.0], [0.0, 0.0, 30.437]], "elements": ["F", "F", "F", "F", "F", "F", "F", "F", "F", "F", "F", "F", "F", "F", "F", "Al", "Al", "Al", "Al", "Al", "Al", "Al", "Al", "Al", "Al", "F", "F", "F", "F", "F", "F", "F", "F", "F", "F", "F", "F", "F", "F", "F", "F", "F", "F", "F", "F", "F", "F", "F", "F", "F", "F", "F", "F", "F", "F", "Al", "Al", "Al", "Al", "Al", "Al", "Al", "Al", "Al", "Al", "F", "F", "F", "F", "F", "F", "F", "F", "F", "F", "F", "F", "F", "F", "F", "F", "F", "F", "F", "F", "F", "F", "F", "F", "F", "F", "F", "F", "F", "F", "Al", "Al", "Al", "Al", "Al", "Al", "Al", "Al", "Al", "Al", "F", "F", "F", "F", "F", "F", "F", "F", "F", "F", "F", "F", "F", "F", "F", "Ag", "Ag", "Ag", "Ag", "Ag", "Ag", "Ag", "Ag", "Ag", "Ag", "Ag", "Ag", "Ag", "Ag", "Ag", "Ag", "Ag", "Ag", "Ag", "Ag", "Ag", "Ag", "Ag", "Ag", "Ag", "Ag", "Ag", "Ag", "Ag", "Ag", "Ag", "Ag", "Ag", "Ag", "Ag", "Ag", "Ag", "Ag", "Ag", "Ag", "Ag", "Ag", "Ag", "Ag", "Ag", "Ag", "Ag", "Ag", "Ag", "Ag", "Ag", "Ag", "Ag", "Ag", "Ag", "Ag", "Ag", "Ag", "Ag", "Ag", "Ag", "Ag", "Ag", "Ag"], "positions_angstrom": [[-6.719, -2.803, 5.5], [-6.719, 2.199, 5.5], [-1.917, -2.803, 5.5], [-6.719, -7.805, 5.5], [-11.52, -2.803, 5.5], [-8.314, -4.374, 6.813], [-8.314, 0.629, 6.813], [-3.512, -4.374, 6.813], [-3.512, 0.629, 6.813], [-13.115, -4.374, 6.813], [-8.71, -1.829, 6.856], [-8.71, 3.173, 6.856], [-3.908, -1.829, 6.856], [-8.71, -6.832, 6.856], [-3.908, -6.832, 6.856], [-9.601, -0.418, 7.382], [-9.601, 4.584, 7.382], [-4.8, -0.418, 7.382], [-9.601, -5.421, 7.382], [-4.8, -5.421, 7.382], [-7.235, -2.903, 7.082], [-7.235, 2.1, 7.082], [-2.433, -2.903, 7.082], [-7.235, -7.905, 7.082], [-12.036, -2.903, 7.082], [-6.246, -1.407, 7.564], [-11.048, -6.409, 7.564], [-1.445, -1.407, 7.564], [-6.246, -6.409, 7.564], [-11.048, -1.407, 7.564], [-5.834, -4.012, 7.54], [-5.834, 0.99, 7.54], [-10.636, 0.99, 7.54], [-5.834, -9.014, 7.54], [-10.636, -4.012, 7.54], [-7.662, -2.998, 8.924], [-7.662, 2.004, 8.924], [-2.861, -2.998, 8.924], [-7.662, -8.0, 8.924], [-12.464, -2.998, 8.924], [-9.056, -0.488, 9.027], [-9.056, 4.514, 9.027], [-4.255, -0.488, 9.027], [-9.056, -5.491, 9.027], [-4.255, -5.491, 9.027], [-5.759, -2.074, 10.357], [-5.759, 2.928, 10.357], [-10.56, 2.928, 10.357], [-5.759, -7.076, 10.357], [-10.56, -2.074, 10.357], [-6.245, -4.575, 10.357], [-6.245, 0.427, 10.357], [-11.046, 0.427, 10.357], [-1.443, 0.427, 10.357], [-11.046, -4.575, 10.357], [-7.202, -3.091, 10.707], [-7.202, 1.911, 10.707], [-2.401, -3.091, 10.707], [-7.202, -8.093, 10.707], [-12.004, -3.091, 10.707], [-9.603, -0.59, 10.707], [-9.603, 4.412, 10.707], [-4.802, -0.59, 10.707], [-9.603, -5.592, 10.707], [-4.802, -5.592, 10.707], [-8.161, -1.616, 11.066], [-8.16, 3.389, 11.06], [-3.355, -1.617, 11.067], [-8.159, -6.619, 11.066], [-3.355, -6.618, 11.065], [-8.642, -4.105, 11.06], [-8.646, 0.897, 11.056], [-3.838, -4.105, 11.067], [-3.838, 0.896, 11.064], [-13.444, -4.104, 11.065], [-5.267, -0.691, 12.46], [-10.071, -5.684, 12.459], [-0.462, -0.685, 12.482], [-5.257, -5.694, 12.478], [-10.074, -0.678, 12.471], [-6.677, -3.19, 12.406], [-6.719, 1.803, 12.423], [-1.852, -3.198, 12.394], [-6.664, -8.187, 12.401], [-11.479, -3.199, 12.397], [-8.203, -4.706, 13.833], [-8.221, 0.294, 13.907], [-3.405, -4.706, 13.867], [-3.4, 0.301, 13.834], [-13.017, -4.707, 13.9], [-8.659, -2.288, 13.832], [-8.67, 2.718, 13.874], [-3.855, -2.3, 13.813], [-8.65, -7.286, 13.845], [-3.869, -7.305, 13.854], [-9.647, -0.79, 14.263], [-9.647, 4.212, 14.296], [-4.821, -0.784, 14.246], [-9.629, -5.774, 14.243], [-4.827, -5.79, 14.296], [-7.203, -3.269, 14.088], [-7.211, 1.734, 14.136], [-2.399, -3.275, 14.046], [-7.199, -8.269, 14.065], [-12.011, -3.274, 14.06], [-6.298, -1.824, 14.529], [-6.295, 3.193, 14.508], [-1.528, -1.841, 14.548], [-6.306, -6.836, 14.556], [-11.133, -1.829, 14.517], [-5.859, -4.308, 14.564], [-5.839, 0.696, 14.545], [-10.686, 0.694, 14.589], [-5.882, -9.308, 14.58], [-10.666, -4.291, 14.555], [-9.198, -0.958, 15.881], [-9.192, 4.123, 15.914], [-4.283, -0.906, 15.848], [-9.135, -5.849, 15.858], [-4.298, -5.89, 15.899], [-10.552, -5.254, 17.89], [-9.292, -2.782, 17.851], [-8.025, -0.222, 17.915], [-11.714, -7.766, 17.712], [-6.888, -4.24, 17.808], [-5.687, -1.785, 17.888], [-4.514, 0.787, 17.855], [-7.992, -6.798, 17.88], [-5.167, -6.617, 18.207], [-3.971, -4.085, 18.2], [-2.743, -1.617, 18.24], [-6.391, -9.106, 18.195], [-12.2, -2.949, 18.192], [-11.026, -0.448, 18.246], [-9.804, 2.034, 18.2], [-13.4, -5.439, 18.25], [-11.616, -4.882, 20.397], [-10.42, -2.373, 20.375], [-9.212, 0.12, 20.389], [-7.994, 2.614, 20.342], [-9.912, -7.281, 19.968], [-8.694, -4.792, 19.992], [-7.503, -2.284, 20.01], [-6.268, 0.198, 20.025], [-6.977, -7.215, 20.389], [-5.802, -4.705, 20.352], [-4.574, -2.221, 20.387], [-3.386, 0.282, 20.369], [-4.494, -8.536, 20.299], [-3.316, -6.033, 20.315], [-2.089, -3.539, 20.313], [-0.884, -1.034, 20.318], [-9.9, -4.164, 22.527], [-8.7, -1.663, 22.527], [-7.499, 0.838, 22.527], [-11.101, -6.665, 22.527], [-7.499, -5.414, 22.527], [-6.299, -2.913, 22.527], [-5.099, -0.412, 22.527], [-8.7, -7.916, 22.527], [-5.099, -6.665, 22.527], [-3.898, -4.164, 22.527], [-2.698, -1.663, 22.527], [-6.299, -9.166, 22.527], [-12.301, -2.913, 22.527], [-11.101, -0.412, 22.527], [-9.9, 2.089, 22.527], [-13.501, -5.414, 22.527], [-11.701, -4.789, 24.565], [-10.5, -2.288, 24.565], [-9.3, 0.213, 24.565], [-8.1, 2.714, 24.565], [-9.3, -6.04, 24.565], [-8.1, -3.539, 24.565], [-6.899, -1.038, 24.565], [-5.699, 1.464, 24.565], [-6.899, -7.29, 24.565], [-5.699, -4.789, 24.565], [-4.498, -2.288, 24.565], [-3.298, 0.213, 24.565], [-4.498, -8.541, 24.565], [-3.298, -6.04, 24.565], [-2.098, -3.539, 24.565], [-0.897, -1.038, 24.565]]}, "notes_on_the_results": {"warnings": ["The first layer's atoms have moved sideways against one another by 0.9 Å in rms, so that layer has turned or rearranged under the rest of the film, and the results are for that structure. In PET-MAD this placing takes 0.36 J/m² to part, against a median of 0.33 for all 16."]}, "run_times": ["search of a film's placings with PET-MAD (184 atoms): 245 s on 16 vCPUs (AMD EPYC).", "r²SCAN+rVV10 relaxation of a slab, 5 runs (64 to 184 atoms): 65 to 4,453 s each on 16 vCPUs (AMD EPYC, Intel Xeon).", "r²SCAN+rVV10 levels of a slab (184 atoms): 567 s on 16 vCPUs (Intel Xeon)."]}